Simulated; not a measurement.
{"formula": "C6H18SSi2", "space_group": "C2/c", "property": "effective masses", "method": {"name": "r²SCAN+rVV10 without spin–orbit coupling or phonons, as the bare bands' conductivity masses, averaged over each edge's carriers at 300 K", "program": "The DFT code and BoltzTraP2 26.3.1"}, "notes": ["A carrier's mass is the harmonic mean over directions.", "The distance to the next band is the least at one k-point, among the states within 0.1 eV of the edge.", "Values are capped at 50 mₑ. A heavier mass is only rough, and the interpolation's noise can make it far too light.", "The remaining notes are on the crystal's structure and ground state.", "In a crystal of molecules, the gap in r²SCAN+rVV10 was typically 35 to 45% narrower than by G₀W₀ in our tests."], "caution": "Some of these results are doubtful; see the notes after them.", "values": {"electron_mass_mₑ": 0.57, "electron_masses_by_direction_mₑ": {"at 9° from c": 0.55, "across that direction": 0.59}, "electron_density_of_states_mass_mₑ": 0.56, "effective_density_of_conduction_states_at_300_K_per_cm3": 1e+19, "conduction_bottom_at": "Γ", "distance_to_the_next_conduction_band_eV": 0.9, "hole_mass_mₑ": 8.1, "hole_masses_by_direction_mₑ": {"along c": 3.0, "along b": 31, "normal to the bc plane": "over 50"}, "hole_density_of_states_mass_mₑ": 13, "effective_density_of_valence_states_at_300_K_per_cm3": 1.1e+21, "valence_top_at": "Γ", "distance_to_the_next_valence_band_eV": 0.0}, "structure": {"cell": {"a": 17.866, "b": 5.615, "c": 11.355, "beta": 111.07}, "sites": [["Si", "8f", 0.1005, 0.0895, 0.2614], ["C", "8f", 0.0789, 0.273, 0.116], ["C", "8f", 0.132, 0.2823, 0.4049], ["C", "8f", 0.1815, 0.1316, 0.7753], ["H", "8f", 0.0418, 0.4275, 0.1162], ["H", "8f", 0.0485, 0.1715, 0.0299], ["H", "8f", 0.0903, 0.4287, 0.3967], ["H", "8f", 0.1352, 0.339, 0.1105], ["H", "8f", 0.1373, 0.1785, 0.4888], ["H", "8f", 0.1605, 0.2701, 0.7035], ["H", "8f", 0.1909, 0.3597, 0.4189], ["H", "8f", 0.2021, 0.2179, 0.8678], ["H", "8f", 0.2327, 0.042, 0.7635], ["S", "4e", 0, 0.8655, 0.25]], "relaxed_in": "r²SCAN+rVV10", "starting_structure": "a measured one from the Crystallography Open Database"}, "ground_state": {"method": "r²SCAN+rVV10", "program": "dft", "energy_above_hull_meV_per_atom": 22, "magnetic_order": "none"}, "notes_on_the_results": {"notes": ["Holes, whose edge lies at Γ: 2.99 mₑ along c, 31.4 along b and 200 normal to the bc plane, with a harmonic mean of 8.07. Their density-of-states mass, with all bands and valleys, is 12.8 mₑ. At the edge's own wavevector, the next band lies 0.33 eV lower. Among the states within 0.1 eV of the edge, that vertical distance falls to zero.", "The remaining notes are on the crystal's structure and ground state.", "Its volume ends 6% smaller than in the measured structure from which it began. The calculation leaves out thermal and zero-point expansion."], "on_the_method": {"known_error": "We have no test on crystals of molecules or on bands as narrow as its holes', whose masses depend strongly on the functional, and whose real carriers often hop as small polarons."}}, "run_times": {"this_property": ["r²SCAN+rVV10 single point with band energies, 5 runs (54 atoms, 24 k-points): from 10 s (bands at 35 k-points) to 32 s (bands at 320 k-points) on 16 vCPUs (AMD EPYC), summing to 1.9 min.", "BoltzTraP2, band interpolation and Boltzmann transport (54 atoms, 3 bands, 502 irreducible k-points): 3 s on 4 vCPUs (AMD EPYC).", "Together these used 30 vCPU-minutes."]}}